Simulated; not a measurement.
{"material": "Pb(001) on LiF(001) (rock salt structure)", "family": "metal films on oxides and halides", "design": {"metal": "Pb(001)", "substrate": "LiF(001)"}, "interface": "Pb(001) on LiF(001) (rock salt structure)", "metal_structure": "fcc", "model": "A clean film on a clean face, at 0 K. It is strained to a common cell with at least six of its atoms to a layer, and never to a smaller one or a multiple of that, even where the two lattices match, so it usually meets the face at many different sites. The work of adhesion is the work to part them, or twice the metal's surface energy if that is less. The contact angle follows from it by the Young–Dupré equation.", "method": "r²SCAN+rVV10 with PAW, in the DFT code. The learned potential PET-MAD searched for the face's reconstruction and the film's placing, and DFT relaxed the lowest that it found, with the ceramic's lower half held and the film's outer layers rigid. There is no dipole correction. Each material's crystal, the ceramic's surface energy and the metal's were calculated once beforehand, and aren't among this design's timed runs. The crystals are from the DFT code, and a surface energy whose method isn't given above is from the DFT code.", "check_against_measurements": {"summary": "The work of adhesion was compared with published wetting, mostly read at second hand (Harding 1970, Ogino 1973, Li 1992, Gladkikh 2015, and others). Nearly all is of liquid drops, whose works were divided by 0.78, the median ratio of the liquids' measured tensions to the calculated surface energies. On 46 pairs, changes were 0.73 J/m² off, against 0.84 for predicting none, but changes of substrate alone were no better than predicting none, and Fe, Co and Ni on silica came out about 1 J/m² too low. So the least change is supported only for a change of metal. A single contact angle, fitted to all pairs, does better, at 0.60. Pairs that reacted in the laboratory were left out, though some are allowed here, such as Ti on MgO. The angle was not scored, and the height and the barrier are unchecked. Three pairs that were found later, on Y₂O₃ and BaTiO₃, were missed by 0.4 to 0.6 J/m², and leave those figures nearly as they are. Only 16 of the listed crystals were compared, so the rest are unchecked, as are films of Sb, Bi and compounds.", "properties": {"work of adhesion": {"bar": "missed, with an error in a change of 0.73 J/m² where at most 0.45 was allowed, and 73% of signs right where 80% were needed", "least_change_taken_as_resolved": "0.8 J/m²"}}, "failed": {"a work of adhesion's change between two substrates": "an error in a change of 0.68 J/m², against a bar of 0.45 and 0.60 for predicting no change"}}, "work_of_adhesion_J_per_m2": 0.23, "work_to_part_J_per_m2": 0.23, "work_to_part_before_sides_relax_J_per_m2": 0.23, "work_to_part_by_PET_MAD_J_per_m2": 0.14, "given_back_as_sides_relax_J_per_m2": {"film": 0.0, "ceramic": 0.0}, "contact_angle_degrees": 120, "metal_surface_energy_J_per_m2": 0.47, "ceramic_surface_energy_mean_of_both_faces_J_per_m2": 0.54, "first_layer_above_highest_ceramic_atom_angstrom": 3.31, "first_layer_to_nearest_ceramic_atom": {"Pb–F": {"least_angstrom": 3.34, "mean_angstrom": 3.53, "film_atoms": 8, "film_atoms_near_the_least": 6, "near_means_within_angstrom": 0.35}, "Pb–Li": {"least_angstrom": 3.44, "mean_angstrom": 3.59, "film_atoms": 8, "film_atoms_near_the_least": 8, "near_means_within_angstrom": 0.35}}, "in_the_top_angstrom_of_a_cell_of_the_bare_face": "1 F and 1 Li", "area_angstrom2": 102.6, "film_principal_strains": [0.0224, 0.0224], "angle_as_laid_between_film_shortest_in_plane_bond_and_face_shortest_repeat_degrees": 11.3, "k_mesh": [3, 3, 1], "electron_barrier_with_HSE06_edges_eV": 6.15, "ceramic_HSE06_gap_on_its_mesh_eV": 11.78, "barrier_range_over_the_middle_atoms_eV": 0.02, "barrier_definition": "The bulk's HSE06 conduction edge, lined up on the electrostatic potential at the slab's middle atoms, less the slab's r²SCAN+rVV10 Fermi level. The range is the span of those atoms' line-ups. That span is between single sites of a thin, relaxed slab, and isn't the mean's error. In 173 test designs the innermost atoms alone moved the mean by at most about 0.25 eV.", "structure_relaxed_by_PET_MAD": {"cell_angstrom": [[-5.619, 8.428, 0.0], [-8.428, -5.619, 0.0], [0.0, 0.0, 29.978]], "elements": ["F", "F", "F", "F", "F", "F", "F", "F", "F", "F", "F", "F", "F", "Li", "Li", "Li", "Li", "Li", "Li", "Li", "Li", "Li", "Li", "Li", "Li", "Li", "F", "F", "F", "F", "F", "F", "F", "F", "F", "F", "F", "F", "F", "Li", "Li", "Li", "Li", "Li", "Li", "Li", "Li", "Li", "Li", "Li", "Li", "Li", "F", "F", "F", "F", "F", "F", "F", "F", "F", "F", "F", "F", "F", "Li", "Li", "Li", "Li", "Li", "Li", "Li", "Li", "Li", "Li", "Li", "Li", "Li", "F", "F", "F", "F", "F", "F", "F", "F", "F", "F", "F", "F", "F", "Li", "Li", "Li", "Li", "Li", "Li", "Li", "Li", "Li", "Li", "Li", "Li", "Li", "F", "F", "F", "F", "F", "F", "F", "F", "F", "F", "F", "F", "F", "Li", "Li", "Li", "Li", "Li", "Li", "Li", "Li", "Li", "Li", "Li", "Li", "Li", "Pb", "Pb", "Pb", "Pb", "Pb", "Pb", "Pb", "Pb", "Pb", "Pb", "Pb", "Pb", "Pb", "Pb", "Pb", "Pb", "Pb", "Pb", "Pb", "Pb", "Pb", "Pb", "Pb", "Pb", "Pb", "Pb", "Pb", "Pb", "Pb", "Pb", "Pb", "Pb"], "positions_angstrom": [[-9.834, 1.407, 5.5], [-9.834, 4.216, 5.5], [-7.024, -1.403, 5.5], [-7.024, 1.407, 5.5], [-7.024, 4.216, 5.5], [-7.024, 7.026, 5.5], [-4.215, -1.403, 5.5], [-4.215, 1.407, 5.5], [-4.215, 4.216, 5.5], [-12.643, 1.407, 5.5], [-1.405, 1.407, 5.5], [-9.834, -1.403, 5.5], [-7.024, -4.212, 5.5], [-11.238, 0.003, 5.559], [-11.238, 2.812, 5.559], [-8.428, -2.807, 5.559], [-8.428, 0.003, 5.559], [-8.428, 2.812, 5.559], [-8.428, 5.622, 5.559], [-5.619, -2.807, 5.559], [-5.619, 0.003, 5.559], [-5.619, 2.812, 5.559], [-5.619, 5.622, 5.559], [-2.809, 0.003, 5.559], [-2.809, 2.812, 5.559], [-8.428, -5.616, 5.559], [-11.238, 0.002, 7.512], [-11.238, 2.812, 7.512], [-8.428, -2.808, 7.512], [-8.428, 0.002, 7.512], [-8.428, 2.812, 7.512], [-8.428, 5.621, 7.512], [-5.619, -2.808, 7.512], [-5.619, 0.002, 7.512], [-5.619, 2.812, 7.512], [-5.619, 5.621, 7.512], [-2.809, 0.002, 7.512], [-2.809, 2.812, 7.512], [-8.428, -5.617, 7.512], [-9.833, 1.407, 7.5], [-9.833, 4.216, 7.5], [-7.023, -1.403, 7.5], [-7.023, 1.407, 7.5], [-7.023, 4.216, 7.5], [-7.023, 7.026, 7.5], [-4.214, -1.403, 7.5], [-4.214, 1.407, 7.5], [-4.214, 4.216, 7.5], [-12.642, 1.407, 7.5], [-1.404, 1.407, 7.5], [-9.833, -1.403, 7.5], [-7.023, -4.212, 7.5], [-9.833, 1.405, 9.497], [-9.833, 4.214, 9.497], [-7.024, -1.405, 9.497], [-7.024, 1.405, 9.497], [-7.024, 4.214, 9.497], [-7.024, 7.024, 9.497], [-4.214, -1.405, 9.497], [-4.214, 1.405, 9.497], [-4.214, 4.214, 9.497], [-12.643, 1.405, 9.497], [-1.405, 1.405, 9.497], [-9.833, -1.405, 9.497], [-7.024, -4.214, 9.497], [-11.238, 0.0, 9.497], [-11.238, 2.81, 9.497], [-8.428, -2.81, 9.497], [-8.428, 0.0, 9.497], [-8.428, 2.81, 9.497], [-8.428, 5.619, 9.497], [-5.619, -2.81, 9.497], [-5.619, 0.0, 9.497], [-5.619, 2.81, 9.497], [-5.619, 5.619, 9.497], [-2.81, 0.0, 9.497], [-2.81, 2.81, 9.497], [0.0, 0.0, 9.497], [-11.241, -0.0, 11.515], [-11.238, 2.813, 11.523], [-8.427, -2.81, 11.516], [-8.429, 0.002, 11.514], [-8.43, 2.816, 11.528], [-8.429, 5.621, 11.542], [-5.614, -2.808, 11.53], [-5.616, -0.001, 11.524], [-5.622, 2.811, 11.524], [-5.627, 5.619, 11.53], [-2.809, -0.006, 11.532], [-2.81, 2.807, 11.516], [-5.622, 8.425, 11.525], [-9.838, 1.406, 11.485], [-9.836, 4.216, 11.485], [-7.026, -1.403, 11.485], [-7.028, 1.406, 11.489], [-7.029, 4.215, 11.485], [-7.027, 7.022, 11.484], [-4.216, -1.404, 11.485], [-4.216, 1.404, 11.488], [-4.219, 4.213, 11.485], [-12.647, 1.404, 11.488], [-1.406, 1.404, 11.485], [-9.836, -1.405, 11.482], [-7.026, -4.213, 11.489], [-9.84, 1.402, 13.543], [-9.845, 4.214, 13.588], [-7.031, -1.398, 13.546], [-7.031, 1.404, 13.553], [-7.027, 4.208, 13.591], [-7.019, 7.025, 13.599], [-4.219, -1.395, 13.597], [-4.214, 1.41, 13.56], [-4.212, 4.213, 13.547], [-12.641, 1.402, 13.555], [-1.402, 1.411, 13.549], [-9.834, -1.402, 13.537], [-7.028, -4.21, 13.556], [-11.242, -0.009, 13.428], [-11.245, 2.804, 13.441], [-8.43, -2.801, 13.431], [-8.44, 0.002, 13.428], [-8.438, 2.802, 13.453], [-8.432, 5.617, 13.476], [-5.63, -2.805, 13.454], [-5.626, 0.005, 13.443], [-5.618, 2.806, 13.443], [-5.615, 5.614, 13.456], [-2.808, 0.006, 13.458], [-2.804, 2.809, 13.431], [0.002, 0.004, 13.444], [-14.134, 4.829, 17.055], [-10.606, 4.126, 17.038], [-18.353, 2.013, 17.033], [-14.848, 1.333, 17.032], [-11.315, 0.634, 17.053], [-13.418, 8.344, 17.053], [-15.525, -2.174, 17.039], [-17.65, 5.547, 17.055], [-15.532, 6.945, 19.309], [-12.021, 6.236, 19.304], [-19.747, 4.133, 19.304], [-16.241, 3.431, 19.301], [-12.725, 2.727, 19.304], [-9.207, 2.025, 19.304], [-16.938, -0.081, 19.297], [-13.425, -0.776, 19.303], [-14.135, 4.842, 22.001], [-10.623, 4.14, 22.001], [-18.349, 2.033, 22.001], [-14.837, 1.331, 22.001], [-11.325, 0.628, 22.001], [-13.432, 8.354, 22.001], [-15.539, -2.181, 22.001], [-17.646, 5.545, 22.001], [-15.539, 6.95, 24.478], [-12.027, 6.247, 24.478], [-19.754, 4.14, 24.478], [-16.242, 3.438, 24.478], [-12.73, 2.735, 24.478], [-9.218, 2.033, 24.478], [-16.944, -0.074, 24.478], [-13.432, -0.776, 24.478]]}, "structure_relaxed_by_DFT": {"cell_angstrom": [[-5.619, 8.428, 0.0], [-8.428, -5.619, 0.0], [0.0, 0.0, 29.978]], "elements": ["F", "F", "F", "F", "F", "F", "F", "F", "F", "F", "F", "F", "F", "Li", "Li", "Li", "Li", "Li", "Li", "Li", "Li", "Li", "Li", "Li", "Li", "Li", "F", "F", "F", "F", "F", "F", "F", "F", "F", "F", "F", "F", "F", "Li", "Li", "Li", "Li", "Li", "Li", "Li", "Li", "Li", "Li", "Li", "Li", "Li", "F", "F", "F", "F", "F", "F", "F", "F", "F", "F", "F", "F", "F", "Li", "Li", "Li", "Li", "Li", "Li", "Li", "Li", "Li", "Li", "Li", "Li", "Li", "F", "F", "F", "F", "F", "F", "F", "F", "F", "F", "F", "F", "F", "Li", "Li", "Li", "Li", "Li", "Li", "Li", "Li", "Li", "Li", "Li", "Li", "Li", "F", "F", "F", "F", "F", "F", "F", "F", "F", "F", "F", "F", "F", "Li", "Li", "Li", "Li", "Li", "Li", "Li", "Li", "Li", "Li", "Li", "Li", "Li", "Pb", "Pb", "Pb", "Pb", "Pb", "Pb", "Pb", "Pb", "Pb", "Pb", "Pb", "Pb", "Pb", "Pb", "Pb", "Pb", "Pb", "Pb", "Pb", "Pb", "Pb", "Pb", "Pb", "Pb", "Pb", "Pb", "Pb", "Pb", "Pb", "Pb", "Pb", "Pb"], "positions_angstrom": [[-9.834, 1.407, 5.5], [-9.834, 4.216, 5.5], [-7.024, -1.403, 5.5], [-7.024, 1.407, 5.5], [-7.024, 4.216, 5.5], [-7.024, 7.026, 5.5], [-4.215, -1.403, 5.5], [-4.215, 1.407, 5.5], [-4.215, 4.216, 5.5], [-12.643, 1.407, 5.5], [-1.405, 1.407, 5.5], [-9.834, -1.403, 5.5], [-7.024, -4.212, 5.5], [-11.238, 0.003, 5.559], [-11.238, 2.812, 5.559], [-8.428, -2.807, 5.559], [-8.428, 0.003, 5.559], [-8.428, 2.812, 5.559], [-8.428, 5.622, 5.559], [-5.619, -2.807, 5.559], [-5.619, 0.003, 5.559], [-5.619, 2.812, 5.559], [-5.619, 5.622, 5.559], [-2.809, 0.003, 5.559], [-2.809, 2.812, 5.559], [-8.428, -5.616, 5.559], [-11.238, 0.002, 7.512], [-11.238, 2.812, 7.512], [-8.428, -2.808, 7.512], [-8.428, 0.002, 7.512], [-8.428, 2.812, 7.512], [-8.428, 5.621, 7.512], [-5.619, -2.808, 7.512], [-5.619, 0.002, 7.512], [-5.619, 2.812, 7.512], [-5.619, 5.621, 7.512], [-2.809, 0.002, 7.512], [-2.809, 2.812, 7.512], [-8.428, -5.617, 7.512], [-9.833, 1.407, 7.5], [-9.833, 4.216, 7.5], [-7.023, -1.403, 7.5], [-7.023, 1.407, 7.5], [-7.023, 4.216, 7.5], [-7.023, 7.026, 7.5], [-4.214, -1.403, 7.5], [-4.214, 1.407, 7.5], [-4.214, 4.216, 7.5], [-12.642, 1.407, 7.5], [-1.404, 1.407, 7.5], [-9.833, -1.403, 7.5], [-7.023, -4.212, 7.5], [-9.833, 1.405, 9.497], [-9.833, 4.214, 9.497], [-7.024, -1.405, 9.497], [-7.024, 1.405, 9.497], [-7.024, 4.214, 9.497], [-7.024, 7.024, 9.497], [-4.214, -1.405, 9.497], [-4.214, 1.405, 9.497], [-4.214, 4.214, 9.497], [-12.643, 1.405, 9.497], [-1.405, 1.405, 9.497], [-9.833, -1.405, 9.497], [-7.024, -4.214, 9.497], [-11.238, 0.0, 9.497], [-11.238, 2.81, 9.497], [-8.428, -2.81, 9.497], [-8.428, 0.0, 9.497], [-8.428, 2.81, 9.497], [-8.428, 5.619, 9.497], [-5.619, -2.81, 9.497], [-5.619, 0.0, 9.497], [-5.619, 2.81, 9.497], [-5.619, 5.619, 9.497], [-2.81, 0.0, 9.497], [-2.81, 2.81, 9.497], [0.0, 0.0, 9.497], [-11.239, 0.0, 11.48], [-11.238, 2.81, 11.482], [-8.427, -2.809, 11.48], [-8.428, 0.001, 11.48], [-8.429, 2.811, 11.482], [-8.428, 5.619, 11.484], [-5.618, -2.809, 11.483], [-5.618, 0.0, 11.482], [-5.619, 2.81, 11.482], [-5.62, 5.619, 11.483], [-2.809, -0.001, 11.483], [-2.809, 2.808, 11.48], [-5.619, 8.428, 11.482], [-9.834, 1.406, 11.489], [-9.834, 4.215, 11.489], [-7.022, -1.403, 11.49], [-7.024, 1.406, 11.49], [-7.024, 4.214, 11.489], [-7.024, 7.023, 11.487], [-4.213, -1.404, 11.488], [-4.214, 1.404, 11.49], [-4.215, 4.213, 11.489], [-12.644, 1.404, 11.49], [-1.403, 1.404, 11.49], [-9.833, -1.405, 11.487], [-7.023, -4.214, 11.489], [-9.835, 1.406, 13.484], [-9.832, 4.214, 13.496], [-7.023, -1.403, 13.489], [-7.024, 1.406, 13.486], [-7.023, 4.216, 13.497], [-7.024, 7.024, 13.494], [-4.214, -1.405, 13.493], [-4.213, 1.403, 13.492], [-4.214, 4.213, 13.483], [-12.644, 1.404, 13.492], [-1.404, 1.405, 13.488], [-9.833, -1.405, 13.482], [-7.022, -4.214, 13.485], [-11.236, -0.006, 13.429], [-11.241, 2.804, 13.437], [-8.429, -2.801, 13.432], [-8.436, -0.001, 13.43], [-8.433, 2.803, 13.438], [-8.429, 5.617, 13.442], [-5.626, -2.806, 13.438], [-5.625, 0.005, 13.437], [-5.615, 2.806, 13.437], [-5.611, 5.614, 13.439], [-2.806, 0.008, 13.439], [-2.801, 2.811, 13.431], [0.006, 0.004, 13.436], [-14.056, 4.705, 16.811], [-10.69, 4.252, 16.814], [-18.273, 1.888, 16.797], [-14.93, 1.464, 16.793], [-11.232, 0.519, 16.825], [-13.499, 8.467, 16.828], [-15.447, -2.301, 16.81], [-17.742, 5.678, 16.807], [-15.493, 6.878, 19.057], [-12.072, 6.308, 19.058], [-19.701, 4.069, 19.052], [-16.286, 3.504, 19.048], [-12.686, 2.668, 19.056], [-9.26, 2.097, 19.058], [-16.894, -0.141, 19.048], [-13.474, -0.708, 19.049], [-14.132, 4.84, 21.694], [-10.62, 4.138, 21.694], [-18.346, 2.031, 21.694], [-14.834, 1.328, 21.694], [-11.322, 0.626, 21.694], [-13.429, 8.352, 21.694], [-15.536, -2.184, 21.694], [-17.644, 5.542, 21.694], [-15.536, 6.947, 24.17], [-12.024, 6.245, 24.17], [-19.751, 4.138, 24.17], [-16.239, 3.435, 24.17], [-12.727, 2.733, 24.17], [-9.215, 2.031, 24.17], [-16.941, -0.076, 24.17], [-13.429, -0.779, 24.17]]}, "run_times": ["search of a film's placings with PET-MAD (162 atoms): 81 s on 16 vCPUs (AMD EPYC).", "r²SCAN+rVV10 relaxation of a slab, 5 runs (32 to 162 atoms): 26 to 257 s each on 16 vCPUs (AMD EPYC).", "r²SCAN+rVV10 relaxation of a joined cell (162 atoms): 535 s on 16 vCPUs (AMD EPYC).", "r²SCAN+rVV10 relaxation of a bare slab, 2 runs (130 atoms): 122 to 154 s each on 16 vCPUs (AMD EPYC, Intel Xeon).", "r²SCAN+rVV10 relaxation of a bare film in the DFT code, 2 runs (32 atoms): 55 to 83 s each on 16 vCPUs (AMD EPYC).", "r²SCAN+rVV10 single point of a crystal (2 atoms): 6 s on 16 vCPUs (Intel Xeon).", "HSE06 single point of a crystal (2 atoms): 11 s on 16 vCPUs (Intel Xeon).", "r²SCAN+rVV10 single point of a joined cell (162 atoms): 165 s on 16 vCPUs (Intel Xeon)."]}